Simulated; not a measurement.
{"fragment": "Ru(dmpd)2", "formula": "RuC14H22", "covered_by": "dmpd*, 2 in the cell, or 1.2 a nm²", "abbreviations": {"dmpd": "2,4-dimethylpentadienyl, C7H11"}, "face": "Ru(10-15)", "about": "Part of a network of reactions for the thermal atomic layer deposition of Ru on itself. The slab was cut from the crystal at rev-vdW-DF2's lattice (a = 2.711, c = 4.276 Å), and is 7.2 Å thick, with its lowest 50% of atoms held. It has narrow (0001) terraces, between steps of both close-packed sorts. In rev-vdW-DF2's tests of this slab with Cl, CO and an adatom, a finer k-mesh than the energies' moved an energy of adsorption by up to 0.01 eV (0.6%), a wider cell (where the site was the same) by 0.01 eV (0.6%), and more held layers by 0.13 eV (7.0%), where the percentages are of those energies' mean size.", "method": "Plane-wave PAW DFT in our DFT code. rev-vdW-DF2 made the structures and vibrations, from starts that learned potentials proposed, and r²SCAN+rVV10, optB88-vdW and RPBE are single points on those structures. optB88-vdW is close kin to rev-vdW-DF2, so their agreement shows little. RPBE has no dispersion, so it binds large fragments too weakly, to the slab and to each other. A star marks what is adsorbed. Energies are electronic, with no zero-point energy unless they say so. PET-MAD ran with D3 dispersion. The slab is Ru100, with its lowest 50 atoms held, in a cell of 1.69 nm² by 25 Å, with a dipole correction. Its k-mesh is 2×2 shifted for structures and 2×2 shifted for energies, which are extrapolated from a Gaussian smearing of 0.2 eV. Each energy had a search for lower electronic states. rev-vdW-DF2's also tested for a magnet, and the other methods have spin only where it found one. In a bond or a structure the slab's atoms are marked (s) and the layer's (l), and z is from the slab's highest atom under the layer alone. Atoms count as bonded within 1.22 times the sum of their covalent radii plus 0.1 Å, and hollows of different stacking aren't told apart. Wavenumbers are with the slab held still, so by the reduced mass the stretch of a bond to one of its atoms is too low, by up to about half where that atom is much the lighter. The layer is held still too, so the stretch of a heavy atom's bond to one of its light atoms can be several times too low. The layer's copies are spectators, and whatever the equation names is added to them. Every structure has that same count, which stay whole on the slab but are arranged anew, and its energy is taken against the layer alone, as its own search arranged it, which needn't be the lowest way. What is added can squeeze the spectators into the rest of a small cell, which can cost more than on a wide face at this coverage. Only a metal atom that is added, bare or in a complex, may bond to spectators, and not if one of its ligands is their like. Any other bond to one counts as another species, and so as another step. Whether such a layer would form, or last at a process's temperature, isn't tested here.", "the_layer_alone_in_rev-vdW-DF2": {"copies_by_their_bonds": {"C to 1 Ru (×3); C to 2 Ru (×2)": 1, "C to 1 Ru (×2); C to 2 Ru (×3)": 1}}, "known_errors": ["Against 9 binding energies of H, O and small molecules on Ru, Rh and Ir, derived from measurements, the mean absolute error was 0.33 eV (29% of the mean size) in rev-vdW-DF2, 0.49 (43%) in r²SCAN+rVV10, 0.33 (29%) in optB88-vdW and 0.29 (25%) in RPBE. In rev-vdW-DF2, all of them were too strong. RPBE's error is mostly that of NH₃ and two alkanes, which it binds too weakly or not at all. In rev-vdW-DF2, 7 differences between them of over 0.2 eV (0.61 on average) were 25% off, and 100% had the right sign. So rev-vdW-DF2 missed our pass mark (0.2 eV and 25%, with differences under 50% off and 85% right in sign). Trends between faces are barely tested. No measured case had a halogen, a precursor or a large ligand, or was on Mo or a compound.", "In all 26 whole reactions that were checked against tabulated enthalpies (of metal halides, carbonyls and RuO₄), all four methods put the way from the gaseous precursor to the film too far uphill, by a mean 1.6 to 1.9 eV a molecule (47% to 57% of the mean size). Their spread doesn't show this error, and how it's shared among the steps is unknown.", "That check is of clean faces. Among spectators only two values were checked, water's binding among O on Ru and CO's barrier to burning among O on Rh (with 0.44 of a layer, against the measured 0.5), and the mean absolute error was 0.18 eV (20% of the mean size) in rev-vdW-DF2, 0.33 (37%) in r²SCAN+rVV10, 0.18 (21%) in optB88-vdW and 0.27 (30%) in RPBE. These are too few for a pass.", "A lower arrangement may exist. A fragment that is no step's reactant has seldom had such a start.", "Of 161 random states and tops on covered faces, a search twice as long from another seed found one lower by over 0.1 eV for 29 (18%), by 1.12 eV at most, and only a higher one for 25. It found one for 1 of the 2 that had none.", "In 14 random cases with no spin in the narrower cells, VASP's r²SCAN+rVV10 gave the saddles' heights over their two ends within 0.008 eV of this program's on average (1.0% of their mean size), and 0.04 eV at worst."], "search": "The learned potential PET-MAD relaxed 56 starts, and then 48 changes to the lowest. The starts brought the free molecule down onto the layer or into a hole in it, or took its poses from the clean face, so a lower form may lie behind a barrier. Another learned potential relaxed the lowest again. DFT relaxed 5 of the proposed structures. The given state is from one that was taken from the path of a step.", "reaction": "Ru(dmpd)2(g) → Ru(dmpd)2*", "its_energy_eV": {"covered": {"rev-vdW-DF2": -3.21, "r²SCAN+rVV10": -3.63, "optB88-vdW": -3.16, "RPBE": 0.98, "range": "4.61 eV, 168% of their mean size (0.47 eV without RPBE)", "signs": "differ, but only by RPBE's"}, "clean": {"rev-vdW-DF2": -4.76, "r²SCAN+rVV10": -5.45, "optB88-vdW": -4.5, "RPBE": -1.31}}, "rise_from_the_clean_face_eV": {"rev-vdW-DF2": 1.56, "r²SCAN+rVV10": 1.82, "optB88-vdW": 1.34, "RPBE": 2.29, "range": "0.95 eV, 54% of their mean size (0.48 eV without RPBE)", "signs": "agree"}, "entrance": "PET-MAD pressed the molecule through the layer onto the slab and lifted it off in several ways, and DFT relaxed only the highest point of the lowest one or two, with the height of its centre held and springs that keep its bonds from stretching far, which can raise it. A point whose layer then moved by over 0.8 Å is passed over, so the easiest way in may be lower. It lay 5.4 Å from the slab, and at 0.33 eV against the free molecule in rev-vdW-DF2. It was still 1.6 Å above the layer there, so that energy probably comes from bending the molecule or rearranging the layer, which weren't told apart. It may be a real cost of getting ready to bind, or may be the search's. The layer moved by up to 0.3 Å in that relaxation, so a point further in may lie higher.", "in_rev-vdW-DF2": {"bonded": "Ru to 5 Ru; C to 1 Ru (×6); H to 1 Ru (×3); C to 2 Ru", "bonded_on_the_clean_face": "Ru to 5 Ru; C to 1 Ru (×6); H to 1 Ru (×2); C to 2 Ru", "bonds_to_the_slab_Å": {"Ru1–Ru(s)": [2.7, 2.73, 2.74, 2.75, 2.83], "C2–Ru(s)": [2.27], "H3–Ru(s)": [1.92], "C10–Ru(s)": [2.18], "C12–Ru(s)": [2.31], "C13–Ru(s)": [2.12], "C20–Ru(s)": [2.3], "H21–Ru(s)": [1.84], "C30–Ru(s)": [2.18], "C31–Ru(s)": [2.14, 2.38], "H33–Ru(s)": [1.96]}, "own_bonds_Å": {"Ru1–C2": 2.16, "C2–H3": 1.2, "Ru1–C5": 2.3, "C2–C5": 1.43, "C5–C6": 1.52, "C5–C10": 1.5, "C10–C12": 1.45, "C12–C13": 1.46, "C12–C16": 1.52, "Ru1–C20": 2.15, "C20–H21": 1.22, "Ru1–C23": 2.21, "C20–C23": 1.44, "C23–C24": 1.5, "Ru1–C28": 2.25, "C23–C28": 1.43, "C28–C30": 1.5, "C30–C31": 1.49, "C31–H33": 1.16, "C30–C34": 1.53}, "bader_charge_e": -0.96, "bader_charges_e": {"Ru1": 0.39, "C2": -0.3, "C5": -0.06, "C6": 0.03, "C10": -0.12, "C12": -0.1, "C13": -0.18, "C16": 0.01, "C20": -0.27, "C23": -0.07, "C24": 0.04, "C28": -0.11, "C30": -0.07, "C31": -0.25, "C34": 0.02}, "work_function_eV": {"the_layer_alone": 4.01, "with_it": 3.71}, "wavenumbers_cm-1": "84 97 105 115 124 138 149 158 169 182 190 206 215 224 228 233 241 257 290 311 324 336 341 349 368 384 404 419 438 445 466 498 527 542 545 554 562 573 600 620 720 772 798 825 834 838 863 881 901 909 933 951 958 977 979 983 991 993 1006 1019 1021 1067 1074 1114 1135 1158 1181 1213 1262 1285 1301 1329 1330 1338 1342 1352 1377 1378 1385 1401 1413 1417 1417 1422 1429 1430 1435 1445 1458 1637 1796 2379 2873 2881 2901 2913 2923 2947 2955 2957 2972 2979 2983 2990 2995 3028 3040 3044 3045 3051 3052", "to_the_nearest_spectators_Å": ["H15–H(l) 1.81", "H35–H(l) 1.86"], "structure_Å": "Ru1 0.00 0.00 0.96; C2 -1.83 1.09 1.27; H3 -2.82 1.27 0.61; H4 -1.57 2.09 1.63; C5 -1.92 0.02 2.22; C6 -1.86 0.40 3.68; H7 -1.76 -0.47 4.34; H8 -2.81 0.90 3.96; H9 -1.04 1.11 3.90; C10 -2.75 -1.20 1.95; H11 -2.37 -2.08 2.47; C12 -4.20 -1.13 1.87; C13 -4.91 0.14 1.88; H14 -5.97 0.06 2.12; H15 -4.41 0.95 2.43; C16 -5.02 -2.36 2.22; H17 -5.18 -2.39 3.31; H18 -4.55 -3.31 1.91; H19 -6.00 -2.31 1.73; C20 1.37 -1.57 1.48; H21 2.56 -1.66 1.20; H22 1.02 -2.60 1.36; C23 1.06 -0.86 2.69; C24 0.55 -1.57 3.91; H25 1.36 -2.21 4.29; H26 -0.31 -2.23 3.69; H27 0.28 -0.88 4.71; C28 1.45 0.51 2.60; H29 1.11 1.20 3.39; C30 2.77 0.80 1.95; C31 2.91 2.17 1.39; H32 2.72 3.03 2.07; H33 4.02 2.33 1.13; C34 3.96 0.41 2.83; H35 3.81 -0.56 3.33; H36 4.08 1.17 3.63; H37 4.90 0.36 2.26; Ru(s) 0.63 0.26 -1.65; Ru(s) -1.97 0.44 -0.90; Ru(s) -0.66 -2.01 -0.92; Ru(s) 1.35 2.17 -0.07; Ru(s) 2.57 -0.23 0.05; Ru(s) -3.19 -1.77 -0.11; Ru(s) -4.66 0.51 -0.19; Ru(s) 3.82 2.02 -0.79; H(l) -4.89 2.69 2.44; H(l) 3.91 -2.30 2.69"}, "doubts": ["Some of these results are doubtful; see the notes after them."], "notes_on_the_results": {"doubts": ["In rev-vdW-DF2 2 of 5 starts of Ru(dmpd)2* didn't stay as they were. The lowest of those became Ru(CH3C(CH)CHC(CH2)CH3)(dmpd)* + H*, 0.56 eV below the given state, which may be short-lived.", "In rev-vdW-DF2 1 of 4 starts of Ru(dmpd)2* on the clean face didn't stay as they were. The lowest of those became Ru(CH3C(CH)CHC(CH2)CH3)(dmpd)* + H*, 0.27 eV below the given state, which may be short-lived."]}, "run_times": ["a search for a fragment's layers with the learned potential PET-MAD (190 atoms): 2,740 s on 16 vCPUs (AMD EPYC).", "anneals by molecular dynamics, and relaxations with a learned potential, and not DFT (136 atoms): 121 s on one shared H100.", "relaxations with a learned potential, and not DFT, 2 runs (136 to 173 atoms): 1 to 2 s each on one shared H100.", "rev-vdW-DF2 relaxation of a slab in our DFT code, 9 runs (136 to 173 atoms): 371 to 1,468 s each on 16 vCPUs (AMD EPYC, Intel Xeon).", "rev-vdW-DF2 single point on a slab in our DFT code, with a search for lower electronic states, 6 runs (136 to 173 atoms): 121 to 1,819 s each on 16 vCPUs (AMD EPYC, Intel Xeon).", "a search for a fragment's poses with the learned potential PET-MAD (137 atoms): 2,494 s on 16 vCPUs (Intel Xeon).", "a search for a fragment's poses among spectators with the learned potential PET-MAD (173 atoms): 2,909 s on 16 vCPUs (Intel Xeon).", "r²SCAN+rVV10 single point on a slab in our DFT code, with a search for lower electronic states, 4 runs (136 to 173 atoms): 397 to 934 s each on 16 vCPUs (AMD EPYC, Intel Xeon).", "optB88-vdW single point on a slab in our DFT code, with a search for lower electronic states, 4 runs (136 to 173 atoms): 75 to 139 s each on 16 vCPUs (AMD EPYC, Intel Xeon).", "RPBE single point on a slab in our DFT code, with a search for lower electronic states, 4 runs (136 to 173 atoms): 82 to 150 s each on 16 vCPUs (AMD EPYC, Intel Xeon).", "rev-vdW-DF2 force constants of an adsorbate by finite differences in our DFT code, 7 runs (173 atoms): 1,161 to 1,894 s each on 16 vCPUs (AMD EPYC, Intel Xeon).", "rev-vdW-DF2 relaxation with a molecule's height held in our DFT code, with the learned potential PET-MAD choosing the steps, 2 runs (173 atoms): 873 to 889 s each on 16 vCPUs (AMD EPYC, Intel Xeon)."]}